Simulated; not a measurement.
{"formula": "MoCoIr2", "space_group": "Ama2", "property": "Bader charges", "method": {"name": "r²SCAN, with Bader's analysis of the density", "program": "our DFT code", "known_error": "In our tests on over 100 crystals, our DFT code's and VASP's mean charges of an element differed by 0.01 e in the median, and by about 0.3 e at most, in perchlorates, where our DFT code's match a calculation with all the electrons."}, "notes": ["Sites are numbered by element in the order of the structure's list, and are given only where an element's atoms differ by 0.05 e or more.", "A Bader charge is not an oxidation state: in a salt it's usually smaller, and in an alloy it also counts how the atoms share the space.", "Our own script averages the atoms' charges, and gives any maximum of the density on a bond between two like atoms of a non-metal or metalloid to those atoms.", "Electrons between the atoms, as in an electride, count as an atom's unless the density has a maximum there.", "The values leave out spin–orbit coupling.", "The remaining notes are on the crystal's structure and ground state.", "r²SCAN puts the magnetic metals Cr, Fe and Co too low in energy beside many of their compounds, so one that has been made can seem unstable, most of all where that element is among its competing phases.", "r²SCAN can give a metal moments that are too large, or that the real one lacks, and can choose the wrong order."], "structure": {"cell": {"a": 4.33, "b": 9.387, "c": 5.377}, "sites": [["Mo", "4b", 0.25, 0.1657, 0], ["Co", "4b", 0.25, 0.4191, 0.2616], ["Ir", "4b", 0.25, 0.1642, 0.5145], ["Ir", "4b", 0.25, 0.4194, 0.7563]], "relaxed_in": "r²SCAN", "starting_structure": "a calculated one from the Open Quantum Materials Database"}, "values": {"mean_charges_e": {"Mo": 1.06, "Co": 0.18, "Ir": -0.62}, "charges_of_unlike_sites_e": {"Ir1": -0.69, "Ir2": -0.55}, "mean_basin_volumes_Å3": {"Mo": 12.1, "Co": 10.6, "Ir": 16.0}}, "ground_state": {"method": "r²SCAN", "program": "our DFT code", "energy_above_hull_meV_per_atom": 53, "magnetic_order": "antiferromagnetic"}, "run_times": {"this_property": ["Our DFT code, r²SCAN single point with Bader charges (32 atoms, 216 k-points, spin-polarised): 3.2 min on 16 vCPUs (AMD EPYC)."]}}